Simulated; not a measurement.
{"formula": "Cu2GaAlS4", "space_group": "I-42m", "property": "electric field gradients and quadrupole couplings", "method": {"name": "r²SCAN", "program": "dft", "known_error": "In our tests on 74 crystals, 83 quadrupole couplings of various elements lay typically 10% from the measured ones, and within 25% four times in five, though small ones can be far off."}, "notes": ["The gradients are for atoms at rest. Vzz is the tensor's principal value of largest size. A coupling is the size of eQVzz/h, for the isotope's tabulated quadrupole moment Q (Stone, IAEA, INDC(NDS)-0833, 2021).", "The remaining notes are on the crystal's structure and ground state.", "r²SCAN puts Cu's and Ag's filled d levels too high, so such a compound's gap is typically 0.6 to 1.1 eV too narrow, and can close."], "caution": "Some of these results are doubtful; see the notes after them.", "values": {"sites": {"Cu": {"Vzz_1e21_V_per_m2": -1.83, "asymmetry": 0.0, "Vzz_axis": "along c", "isotope": "63Cu", "quadrupole_coupling_size_MHz": 9.75, "highest_NQR_line_MHz": 4.87}, "Ga": {"Vzz_1e21_V_per_m2": 1.53, "asymmetry": 0.0, "isotope": "69Ga", "quadrupole_coupling_size_MHz": 6.31, "highest_NQR_line_MHz": 3.15}, "Al": {"Vzz_1e21_V_per_m2": 0.45, "asymmetry": 0.0, "isotope": "27Al", "quadrupole_coupling_size_MHz": 1.61, "highest_NQR_line_MHz": 0.482}, "S": {"Vzz_1e21_V_per_m2": 6.85, "asymmetry": 0.93, "isotope": "33S", "quadrupole_coupling_size_MHz": 11.5, "highest_NQR_line_MHz": 6.52}}}, "structure": {"cell": {"a": 5.249, "c": 10.704}, "sites": [["Cu", "4d", 0, 0.5, 0.25], ["Ga", "2a", 0, 0, 0], ["Al", "2b", 0, 0, 0.5], ["S", "8i", 0.2478, 0.2478, 0.3749]], "relaxed_in": "r²SCAN", "starting_structure": "a calculated one from the Alexandria database"}, "ground_state": {"method": "r²SCAN", "program": "dft", "energy_above_hull_meV_per_atom": 13, "magnetic_order": "none"}, "notes_on_the_results": {"notes": ["By Löwdin's projections, Cu's d orbitals hold 9.82 electrons, and dxy + dx²−y² − (dxz + dyz)/2 − dz² is −0.01, with z along the axis of Vzz. These counts move charge from anions to cations, so they compare only between sites with like neighbours, and to about 0.03 electron. A positive imbalance makes Vzz more positive, but uneven p orbitals, which aren't counted, often outweigh it.", "Where the asymmetry is near 1, Vzz's sign and axis say little.", "The remaining notes are on the crystal's structure and ground state.", "Another structure of this formula, one from the Materials Project in space group I-4, lies 11 meV per atom below the crystal."]}, "run_times": {"this_property": ["r²SCAN single point with electric field gradients (8 atoms, 245 k-points): 9 s on 4 vCPUs (AMD EPYC).", "r²SCAN single point (8 atoms, 245 k-points): 11 s on 4 vCPUs (AMD EPYC).", "Together these used 80 vCPU-seconds."]}}